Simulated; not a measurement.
{"formula": "Ba2SrS3", "space_group": "P-3m1", "property": "relaxed structure and formation energy", "method": {"name": "r²SCAN+rVV10", "program": "dft", "known_error": "On compounds with a large volume per atom in our tests, it missed measured formation enthalpies by 0.06 eV per atom and volumes by 1.7% on average. Its competing phases and elements may have used any of our builds. Put on one zero, their energies agreed within 0.13 meV per atom in nine of ten, but about one magnetic run in fifty ended in another state."}, "notes": ["A learned potential took the relaxation's first steps, and DFT finished it. No distortion of lower symmetry was looked for, except any that an order of spins or orbitals brings, so the crystal may be unstable against one.", "The hull is built from a list of measured and predicted phases of these elements, in the same method. Most of those were relaxed by a learned potential and then loosely by DFT, which in a few left the potential's cell as it was.", "A label such as S1 counts that element's sites, in the structure's order.", "The formation energy is relative to bcc Ba, fcc Sr (ferromagnetic in r²SCAN+rVV10, unlike the real metal; the moments lower that metal by about 8 meV per Sr atom) and orthorhombic S₈.", "Our list of phases has no other structure of this formula, so none was compared.", "The gap in r²SCAN+rVV10 is typically 20 to 30% too narrow, by our tests."], "structure": {"cell": {"a": 4.427, "c": 10.878}, "sites": [["Ba", "2d", "1/3", "2/3", 0.3271], ["Sr", "1a", 0, 0, 0], ["S", "1b", 0, 0, 0.5], ["S", "2d", "1/3", "2/3", 0.8457]], "relaxed_in": "r²SCAN+rVV10", "before_relaxation": {"source": "a calculated one from the Open Quantum Materials Database", "space_group": "P-3m1", "cell": {"a": 4.463, "c": 10.95}, "sites": [["Ba", "2d", "1/3", "2/3", 0.327], ["Sr", "1a", 0, 0, 0], ["S", "1b", 0, 0, 0.5], ["S", "2d", "1/3", "2/3", 0.8462]]}}, "values": {"formation_energy_eV_per_atom": -2.45, "energy_above_hull_meV_per_atom": 12, "cohesive_energy_eV_per_atom": 5.05, "band_gap_eV": 2.54, "gap_is_direct": false, "least_direct_gap_eV": 2.77, "density_g_per_cm3": 4.12, "volume_Å3_per_atom": 30.77, "magnetic_order": "none", "dimensions_of_bonding": 3, "is_polar": false, "nearest_neighbours_Å": {"Sr–S": 3.06, "Ba–S": 3.17}, "neighbours": {"Ba": "6 S at 3.17 Å [BaS₆ octahedron]", "Sr": "6 S at 3.06 Å [SrS₆ octahedron]", "S1": "6 Ba at 3.17 Å", "S2": "3 Sr at 3.06 Å and 3 Ba at 3.17 Å"}, "lowest_mixture_of_other_formulas": [{"formula": "BaS", "space_group": "Fm-3m", "share_of_atoms": 0.667, "formation_energy_eV_per_atom": -2.448, "structure_is_from": "the Materials Project"}, {"formula": "SrS", "space_group": "Fm-3m", "share_of_atoms": 0.333, "formation_energy_eV_per_atom": -2.489, "structure_is_from": "the Materials Project"}], "energy_above_that_mixture_meV_per_atom": 12}, "notes_on_the_results": {"notes": ["Through its 6 S, Ba shares edges with 9 Ba and 3 Sr, and corners with 3 Ba (Ba–S–Ba 180°) and 3 Sr. Through its 6 S, Sr shares edges with 6 Ba and 6 Sr, and corners with 6 Ba.", "The relaxed crystal is itself among the listed phases, one from OQMD.", "No moments survive from a start with parallel spins.", "The band gap is indirect, from Γ to M. The least direct gap lies at M."]}, "run_times": {"relaxation_and_ground_state": ["The learned potential PET-MAD, first guess at the structure, which DFT may not use (6 atoms): 16 s on 4 vCPUs (AMD EPYC).", "r²SCAN+rVV10 single point, 2 runs (6 atoms): 8 s (75 k-points, spin-polarised) and 9 s (243 k-points) on 4 vCPUs (AMD EPYC).", "r²SCAN+rVV10 relaxation (6 atoms, 75 k-points, 5 steps): 9 s on 4 vCPUs (AMD EPYC).", "r²SCAN+rVV10 single point with band energies, 2 runs (6 atoms, 75 k-points): 8 s (bands at 11 k-points) and 11 s (bands at 58 k-points) on 4 vCPUs (AMD EPYC).", "Together these used 4.1 vCPU-minutes."]}}